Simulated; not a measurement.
{"formula": "Cu7AgAu4", "space_group": "C2/m", "property": "orbital make-up of the electronic states", "method": {"name": "r²SCAN, with Löwdin's projections of the states", "program": "our DFT code", "known_error": "In our tests on 61 crystals, our DFT code and VASP agreed within 0.05 eV on a centre and 1 point on a share nine times in ten, but another choice of orbitals often changes a share by 10 to 60% of itself, and typically moves a centre by 0.1 eV, or by 0.3 for an early metal's d and 0.7 for a metal's p."}, "notes": ["Our DFT code projects the states on free atoms' orbitals, made orthogonal by Löwdin's method, and our own script averages over energy, so counts and shares are approximate.", "A shell's centre is the mean energy of the middle 80% of its filled states, over all its element's atoms, and its marks are the means around their 10% and 90% points. Its count includes its share of the bonds, so a formally empty shell has one too.", "Energies are from the Fermi level, and states are counted down to −12 eV. A shell may have gaps between its marks, so its centre is a mean and needn't be a level. Weight in a distant band can pull a mark far out, and the centre too.", "Densities of states are of both spins, and are converged to about 5%, except beside narrow peaks and in dips. Those at the Fermi level are averaged over about 0.1 eV, so beside a steep edge they take in its tail.", "These states are calculated without spin–orbit coupling, which would split Au 5d."], "caution": "Some of these results are doubtful; see the notes after them.", "values": {"filled_shells": {"Cu 3d": {"electrons_per_atom": 9.8, "centre_eV": -2.66, "lower_mark_eV": -4.5, "upper_mark_eV": -1.7}, "Ag 4d": {"electrons_per_atom": 9.9, "centre_eV": -4.89, "lower_mark_eV": -6.2, "upper_mark_eV": -2.9}, "Au 5d": {"electrons_per_atom": 9.8, "centre_eV": -4.76, "lower_mark_eV": -6.3, "upper_mark_eV": -2.3}}, "states_at_the_fermi_level_per_eV_per_atom": 0.26, "mean_states_per_eV_per_atom_in_ranges_from_the_fermi_level": {"−1.5 to 0 eV": 0.32, "−0.3 to 0 eV": 0.27, "0 to 0.3 eV": 0.26, "0 to 1.5 eV": 0.27}, "shares_at_the_fermi_level_percent": {"Cu 3d": 21, "Au 5d": 9, "Ag 4d": 1, "the rest": 69}, "states_at_the_fermi_level_per_eV_per_atom_of_its_element": {"Cu 3d": 0.091, "Ag 4d": 0.037, "Au 5d": 0.069}}, "structure": {"cell": {"a": 16.986, "b": 3.918, "c": 5.382, "beta": 103.94}, "sites": [["Cu", "2a", 0, 0, 0], ["Cu", "4i", 0.2325, 0, 0.8411], ["Cu", "4i", 0.2989, 0, 0.4738], ["Cu", "4i", 0.4412, 0, 0.7251], ["Ag", "2c", 0, 0, 0.5], ["Au", "4i", 0.1544, 0, 0.2048], ["Au", "4i", 0.3984, 0, 0.1862]], "relaxed_in": "r²SCAN", "starting_structure": "a calculated one from the Alexandria database"}, "ground_state": {"method": "r²SCAN", "program": "our DFT code", "energy_above_hull_meV_per_atom": 90, "magnetic_order": "none"}, "notes_on_the_results": {"notes": ["Within 1.5 eV of the Fermi level the density of states, per eV and atom and averaged over about 0.1 eV, is highest (0.84) at the lower end of that range. Within 1.5 eV of the Fermi level it is lowest (0.25) at +0.50 eV.", "The rest of the states lies in shells that aren't named, such as most elements' outer s, or in no orbital, as between the atoms. At the Fermi level it is so large that the named shells are a poor description. Most metals' empty p shells aren't projected on, so their neighbours' counts and shares take in part of that weight."]}, "run_times": {"this_property": ["Our DFT code, r²SCAN single point with density of states (12 atoms, 567 k-points, 3,757-point k-mesh for the density of states): 3.0 min on 16 vCPUs (Intel Xeon)."]}}